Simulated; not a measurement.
{"formula": "AgZn2GaSe4", "space_group": "I-42m", "property": "shifts of the vibrations at Γ with pressure", "method": {"name": "harmonic modes at Γ, from force constants by perturbation theory in r²SCAN, in cells with 2% less and more volume, with the shape and atoms relaxed", "program": "The DFT code, with our own scripts for the modes and their slopes", "known_error": "In our tests on 14 insulators without moments, half of 62 measured slopes, all under 10 cm⁻¹ per GPa, were met within 0.4, and nine in ten within 1.1."}, "notes": ["A Grüneisen parameter is −d ln ν/d ln V, and a slope is that times the frequency over the bulk modulus, both at zero pressure and 0 K.", "Under 50 cm⁻¹ neither a Grüneisen parameter nor a slope counts as a value, since a small error in the forces can change them much.", "In our tests, two codes' Grüneisen parameters differed by up to 0.15 for lines above 170 cm⁻¹, and mostly by up to 0.4 for those from 90 to 150, and none under 90 was compared. For a line near 90 cm⁻¹ that pressure softens fast, they were −5.9 and −4.4.", "Polar modes are taken at their transverse frequencies.", "The remaining notes are on the crystal's structure and ground state.", "r²SCAN puts Cu's and Ag's filled d levels too high, so such a compound's gap is typically 0.6 to 1.1 eV too narrow, and can close."], "caution": "The crystal's structure or ground state is in some doubt; see the notes after the results.", "values": {"highest_mode_slope_cm-1_per_GPa": 6.1, "highest_mode_gruneisen_parameter": 1.51, "least_gruneisen_parameter_of_modes_from_50_cm-1": -0.2, "modes": [{"frequency_cm-1": 46, "symmetry": "E", "allowed_in": "Raman and infrared", "gruneisen_parameter": null, "slope_cm-1_per_GPa": null, "kinetic_energy_and_motion": "Ag 44%, Se 32%, Zn 23%"}, {"frequency_cm-1": 62, "symmetry": "B2", "allowed_in": "Raman and infrared", "gruneisen_parameter": 0.5, "slope_cm-1_per_GPa": 0.5, "kinetic_energy_and_motion": "Ag 62%, Se 19%, Ga 16%"}, {"frequency_cm-1": 77, "symmetry": "B1", "allowed_in": "Raman", "gruneisen_parameter": -0.2, "slope_cm-1_per_GPa": -0.3, "kinetic_energy_and_motion": "Zn 75%, Se 25%"}, {"frequency_cm-1": 91, "symmetry": "E", "allowed_in": "Raman and infrared", "gruneisen_parameter": -0.2, "slope_cm-1_per_GPa": -0.3, "kinetic_energy_and_motion": "Se 35%, Zn 35%, Ga 28%"}, {"frequency_cm-1": 144, "symmetry": "E", "allowed_in": "Raman and infrared", "gruneisen_parameter": 1.8, "slope_cm-1_per_GPa": 4.2, "kinetic_energy_and_motion": "Ag 34%, Se 34%, Zn 29%"}, {"frequency_cm-1": 162, "symmetry": "B2", "allowed_in": "Raman and infrared", "gruneisen_parameter": 1.4, "slope_cm-1_per_GPa": 3.6, "kinetic_energy_and_motion": "Se 60%, Ag 20%, Ga 18%"}, {"frequency_cm-1": 169, "symmetry": "A1", "allowed_in": "Raman", "gruneisen_parameter": 1.4, "slope_cm-1_per_GPa": 3.9, "kinetic_energy_and_motion": "Se 100%"}, {"frequency_cm-1": 174, "symmetry": "A2", "allowed_in": "neither Raman nor infrared", "gruneisen_parameter": 1.49, "slope_cm-1_per_GPa": 4.2, "kinetic_energy_and_motion": "Se 100%; stretches Zn–Se"}, {"frequency_cm-1": 189, "symmetry": "B2", "allowed_in": "Raman and infrared", "gruneisen_parameter": 1.37, "slope_cm-1_per_GPa": 4.2, "kinetic_energy_and_motion": "Zn 75%, Se 22%; stretches Zn–Se"}, {"frequency_cm-1": 194, "symmetry": "E", "allowed_in": "Raman and infrared", "gruneisen_parameter": 1.89, "slope_cm-1_per_GPa": 5.9, "kinetic_energy_and_motion": "Zn 49%, Se 45%; stretches Zn–Se"}, {"frequency_cm-1": 201, "symmetry": "A1", "allowed_in": "Raman", "gruneisen_parameter": 1.29, "slope_cm-1_per_GPa": 4.2, "kinetic_energy_and_motion": "Se 100%"}, {"frequency_cm-1": 204, "symmetry": "E", "allowed_in": "Raman and infrared", "gruneisen_parameter": 2.02, "slope_cm-1_per_GPa": 6.6, "kinetic_energy_and_motion": "Se 55%, Zn 43%; stretches Zn–Se"}, {"frequency_cm-1": 208, "symmetry": "B1", "allowed_in": "Raman", "gruneisen_parameter": 1.97, "slope_cm-1_per_GPa": 6.6, "kinetic_energy_and_motion": "Se 75%, Zn 25%; stretches Zn–Se"}, {"frequency_cm-1": 240, "symmetry": "E", "allowed_in": "Raman and infrared", "gruneisen_parameter": 1.49, "slope_cm-1_per_GPa": 5.7, "kinetic_energy_and_motion": "Ga 52%, Se 48%; stretches Ga–Se"}, {"frequency_cm-1": 249, "symmetry": "B2", "allowed_in": "Raman and infrared", "gruneisen_parameter": 1.51, "slope_cm-1_per_GPa": 6.1, "kinetic_energy_and_motion": "Ga 52%, Se 48%; stretches Ga–Se"}], "bulk_modulus_GPa": 62, "percent_change_of_axes_for_1_percent_of_volume": {"a": 0.32, "c": 0.35}}, "structure": {"cell": {"a": 5.823, "c": 11.212}, "sites": [["Ag", "2a", 0, 0, 0], ["Zn", "4d", 0, 0.5, 0.25], ["Ga", "2b", 0, 0, 0.5], ["Se", "8i", 0.2346, 0.2346, 0.3707]], "relaxed_in": "r²SCAN", "starting_structure": "a calculated one from the Materials Project"}, "ground_state": {"method": "r²SCAN", "program": "dft", "energy_above_hull_meV_per_atom": 9, "magnetic_order": "none"}, "notes_on_the_results": {"notes": ["A separate calculation of its harmonic spectrum, by frozen waves, found no imaginary mode at its own wavevectors.", "The remaining notes are on the crystal's structure and ground state.", "Learned potentials relaxed some other structures of this formula and put them higher, and DFT didn't calculate them, so one may still be lower."]}, "run_times": {"this_property": ["r²SCAN relaxation in a fixed cell, 5 runs (8 atoms, 200 k-points): from 14 s (1 step) to 29 s (3 steps) on 4 vCPUs, summing to 97 s.", "r²SCAN DFPT Γ-point phonons with their ground state, 4 runs (8 atoms): from 34 s (147 k-points) to 72 s (432 k-points) on 16 vCPUs (AMD EPYC), summing to 3.9 min.", "Together these used 68 vCPU-minutes."]}}